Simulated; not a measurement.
{"formula": "HfB", "space_group": "Pnma", "property": "phonon spectrum", "method": {"name": "harmonic phonons by finite displacements in r²SCAN", "program": "The DFT code for the forces and phonopy 4.13 for the interpolation, with our own scripts for the force constants and sums", "known_error": "In our tests on crystals that r²SCAN makes metals without moments, the entropy at 298 K was typically 2% from the measured one and at worst 13% too low (13 crystals), the highest optical frequency at Γ, without any longitudinal shift, typically 4% and at worst 14% (14), and the zone's boundary wasn't tested."}, "notes": ["The force constants are from frozen waves at 10 distinct wavevectors, on a superlattice that is at least 11 Å across.", "The electrons are smeared by 0.15 eV, which weakens any anomaly that comes from the Fermi surface.", "The sums over the modes are given whether or not the crystal survives to each temperature, and leave out anharmonicity, thermal expansion and the electrons' part.", "The k-points can move a metal's low modes far: in our tests a denser mesh raised one by half in one metal, and made a large imaginary one real in another.", "An instability that the Fermi surface causes between the calculated wavevectors could be missed, as could a weak one to a uniform strain.", "The Debye temperature is that of a Debye spectrum with the same mean frequency, and can lie far from the usual one, which rests on the sound waves.", "The dispersion's lines are in the reciprocal axes of the conventional cell, and run from Γ up to the wave that doubles the primitive cell. A point with * is interpolated, which is least sure for the lowest branches, and can make a real mode imaginary.", "Wavevectors q are in the reciprocal axes of the conventional cell.", "The values leave out spin–orbit coupling."], "structure": {"cell": {"a": 6.522, "b": 3.218, "c": 4.921}, "sites": [["Hf", "4c", 0.1779, 0.25, 0.1253], ["B", "4c", 0.0292, 0.25, 0.5944]], "relaxed_in": "r²SCAN", "starting_structure": "a calculated one from the Alexandria database"}, "values": {"has_imaginary_modes": false, "highest_frequency_cm-1": 644, "optical_frequencies_at_gamma_cm-1": [129, 136, 141, 154, 159, 166, 167, 171, 180, 411, 414, 446, 450, 483, 542, 555, 568, 571, 604, 618, 644], "frequencies_at_zone_boundary_cm-1": {"q = (1/2, 0, 0)": [87, 87, 97, 97, 128, 128, 150, 150, 162, 162, 170, 170, 407, 407, 446, 446, 507, 507, 568, 568, 578, 578, 632, 632], "q = (0, 0, 1/2)": [98, 98, 118, 118, 140, 140, 146, 146, 152, 152, 174, 174, 409, 409, 447, 447, 505, 505, 580, 580, 585, 585, 631, 631], "q = (0, 1/2, 0)": [110, 110, 132, 132, 136, 136, 145, 145, 152, 152, 162, 162, 433, 433, 437, 437, 528, 528, 547, 547, 559, 559, 577, 577], "q = (1/2, 0, 1/2)": [118, 118, 122, 122, 136, 136, 137, 137, 154, 154, 169, 169, 411, 411, 445, 445, 511, 511, 563, 563, 593, 593, 630, 630], "q = (1/2, 1/2, 1/2)": [127, 127, 127, 127, 148, 148, 148, 148, 173, 173, 173, 173, 458, 458, 458, 458, 542, 542, 542, 542, 576, 576, 576, 576], "q = (0, 1/2, 1/2)": [129, 129, 129, 129, 140, 140, 143, 143, 164, 164, 175, 175, 450, 450, 461, 461, 541, 541, 541, 541, 568, 568, 577, 577], "q = (1/2, 1/2, 0)": [133, 133, 133, 133, 142, 142, 142, 142, 162, 162, 162, 162, 441, 441, 441, 441, 546, 546, 546, 546, 573, 573, 573, 573]}, "dispersion_cm-1": {"(ζ, 0, 0)": {"ζ = 0": [0, 0, 0, 129, 136, 141, 154, 159, 166, 167, 171, 180, 411, 414, 446, 450, 483, 542, 555, 568, 571, 604, 618, 644], "ζ = 1/8*": [23, 27, 36, 130, 131, 138, 155, 160, 165, 167, 170, 178, 411, 413, 446, 450, 484, 539, 557, 569, 571, 602, 619, 643], "ζ = 1/4*": [46, 52, 70, 121, 129, 134, 157, 160, 165, 166, 166, 174, 409, 410, 445, 449, 489, 530, 560, 570, 571, 595, 622, 640], "ζ = 3/8*": [68, 76, 99, 108, 115, 137, 154, 155, 160, 164, 168, 172, 407, 408, 445, 447, 497, 519, 565, 570, 572, 587, 627, 636], "ζ = 1/2": [87, 87, 97, 97, 128, 128, 150, 150, 162, 162, 170, 170, 407, 407, 446, 446, 507, 507, 568, 568, 578, 578, 632, 632]}, "(0, ζ, 0)": {"ζ = 0": [0, 0, 0, 129, 136, 141, 154, 159, 166, 167, 171, 180, 411, 414, 446, 450, 483, 542, 555, 568, 571, 604, 618, 644], "ζ = 1/8*": [49, 51, 73, 130, 137, 141, 155, 159, 164, 168, 169, 177, 414, 417, 463, 465, 492, 546, 550, 556, 560, 598, 618, 632], "ζ = 1/4*": [90, 93, 125, 126, 140, 143, 149, 157, 161, 162, 169, 171, 417, 421, 489, 493, 511, 531, 531, 538, 550, 581, 605, 614], "ζ = 3/8*": [112, 117, 121, 131, 141, 144, 145, 147, 150, 159, 162, 166, 420, 423, 466, 471, 525, 529, 542, 544, 547, 561, 577, 601], "ζ = 1/2": [110, 110, 132, 132, 136, 136, 145, 145, 152, 152, 162, 162, 433, 433, 437, 437, 528, 528, 547, 547, 559, 559, 577, 577]}, "(0, 0, ζ)": {"ζ = 0": [0, 0, 0, 129, 136, 141, 154, 159, 166, 167, 171, 180, 411, 414, 446, 450, 483, 542, 555, 568, 571, 604, 618, 644], "ζ = 1/8*": [33, 33, 44, 121, 142, 144, 153, 155, 165, 165, 170, 180, 411, 413, 445, 451, 484, 535, 561, 571, 573, 602, 620, 642], "ζ = 1/4*": [62, 65, 84, 112, 145, 149, 149, 151, 160, 164, 167, 180, 410, 411, 443, 451, 489, 524, 568, 576, 578, 596, 624, 639], "ζ = 3/8*": [85, 94, 105, 118, 137, 143, 148, 149, 155, 158, 168, 177, 409, 410, 444, 450, 497, 514, 574, 581, 583, 589, 628, 635], "ζ = 1/2": [98, 98, 118, 118, 140, 140, 146, 146, 152, 152, 174, 174, 409, 409, 447, 447, 505, 505, 580, 580, 585, 585, 631, 631]}}, "density_of_states": {"bin_width_cm-1": 40, "percent_of_modes": [0, 1, 7, 28, 13, 0, 0, 0, 0, 0, 8, 6, 6, 15, 10, 5, 0]}, "mean_frequency_cm-1": 333, "mean_frequency_by_element_cm-1": {"Hf": 146, "B": 520}, "debye_temperature_of_the_mean_frequency_K": 638, "widest_gap_cm-1": 227, "branch_groups": [{"branches": 12, "range_cm-1": [0, 180], "kinetic_energy_percent": {"Hf": 99}}, {"branches": 12, "range_cm-1": [407, 644], "kinetic_energy_percent": {"B": 99}}], "zero_point_energy_meV_per_atom": 61.9, "vibrational_free_energy_meV_per_atom": {"50 K": 62, "100 K": 60, "200 K": 49, "298 K": 31, "600 K": -63, "1000 K": -243}, "vibrational_entropy_J_per_K_mol_atoms": {"50 K": 1.4, "100 K": 5.9, "200 K": 14.5, "298 K": 21.6, "600 K": 36.8, "1000 K": 49.0}, "isochoric_heat_capacity_J_per_K_mol_atoms": {"50 K": 3.8, "100 K": 9.4, "200 K": 15.8, "298 K": 19.5, "600 K": 23.3, "1000 K": 24.3}, "isochoric_specific_heat_at_298_K_J_per_g_K": 0.206, "mean_on_site_force_constant_N_per_m": {"Hf": 243, "B": 176}, "rms_displacement_along_one_axis_at_298_K_Å": {"Hf": 0.049, "B": 0.066}, "rms_displacement_along_one_axis_at_0_K_Å": {"Hf": 0.026, "B": 0.056}, "rms_displacement_by_axis_at_298_K_Å": {"Hf": {"a": 0.049, "b": 0.049, "c": 0.049}, "B": {"a": 0.064, "b": 0.062, "c": 0.071}}}, "ground_state": {"method": "r²SCAN", "program": "dft", "energy_above_hull_meV_per_atom": 14, "magnetic_order": "none"}, "notes_on_the_results": {"notes": ["The zone's boundary is listed only where a wave doubles the cell. The softest mode there has 97% of its kinetic energy on Hf, and moves the atoms mostly along c. Hf moves furthest."]}, "run_times": {"this_property": ["r²SCAN single point (8 atoms, 960 k-points): 44 s on 4 vCPUs (Intel Xeon).", "r²SCAN single point, 44 runs: from 28 s (8 atoms, 960 k-points) to 5.5 min (32 atoms, 240 k-points) on 16 vCPUs (Intel Xeon), summing to 82 min.", "phonopy, phonon spectrum and thermal properties from given force constants (8 atoms): 2 s on 4 vCPUs (AMD EPYC).", "phonopy, phonon density of states from given force constants (8 atoms): 2 s on 4 vCPUs (AMD EPYC).", "phonopy, phonon dispersion from given force constants (8 atoms): 2 s on 4 vCPUs (AMD EPYC).", "Together these used 22 vCPU-hours."]}}